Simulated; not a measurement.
{"formula": "La3Rh2Au4", "space_group": "C2/m", "property": "electric field gradients and quadrupole couplings", "method": {"name": "r²SCAN", "program": "dft", "known_error": "These runs use's own PAW data, which differ from the ground state's."}, "notes": ["The gradients are for atoms at rest. Vzz is the tensor's principal value of largest size. A coupling is the size of eQVzz/h, for the isotope's tabulated quadrupole moment Q (Stone, IAEA, INDC(NDS)-0833, 2021). A site's number counts its element's sites in the structure's order.", "Spin–orbit coupling is left out, which can move the gradients at and beside Au. In our tests it moved some heavy elements' by next to nothing, and Bi's in Bi₂Se₃ by over half."], "caution": "Some of these results are doubtful; see the notes after them.", "values": {"sites": {"La1": {"Vzz_1e21_V_per_m2": 9.68, "asymmetry": 0.22, "isotope": "139La", "quadrupole_coupling_size_MHz": 48.2, "highest_NQR_line_MHz": 10.3}, "La2": {"Vzz_1e21_V_per_m2": 11.1, "asymmetry": 0.16, "isotope": "139La", "quadrupole_coupling_size_MHz": 55.2, "highest_NQR_line_MHz": 11.8}, "Rh": {"Vzz_1e21_V_per_m2": 13.7, "asymmetry": 0.17}, "Au1": {"Vzz_1e21_V_per_m2": -4.51, "asymmetry": 0.57, "Vzz_axis": "along b", "isotope": "197Au", "quadrupole_coupling_size_MHz": 59.7, "highest_NQR_line_MHz": 31.4}, "Au2": {"Vzz_1e21_V_per_m2": 39.1, "asymmetry": 0.38, "Vzz_axis": "at 89° to its shortest bond (to Rh)", "isotope": "197Au", "quadrupole_coupling_size_MHz": 517, "highest_NQR_line_MHz": 265}}}, "structure": {"cell": {"a": 10.187, "b": 4.674, "c": 9.411, "beta": 111.04}, "sites": [["La", "2a", 0, 0, 0], ["La", "4i", 0.375, 0, 0.3042], ["Rh", "4i", 0.3879, 0, 0.7098], ["Au", "4i", 0.127, 0, 0.4521], ["Au", "4i", 0.2863, 0, 0.9378]], "relaxed_in": "r²SCAN", "starting_structure": "a calculated one from the Alexandria database"}, "ground_state": {"method": "r²SCAN", "program": "dft", "energy_above_hull_meV_per_atom": 94, "magnetic_order": "none"}, "notes_on_the_results": {"notes": ["By Löwdin's projections in the DFT code, Au1's d orbitals hold 9.68 electrons, and dxy + dx²−y² − (dxz + dyz)/2 − dz² is +0.02, with z along the axis of Vzz; Au2's d orbitals hold 9.61 electrons, and dxy + dx²−y² − (dxz + dyz)/2 − dz² is −0.01, with z along the axis of Vzz. These counts move charge from anions to cations, so they compare only between sites with like neighbours, and to about 0.03 electron. A positive imbalance makes Vzz more positive, but uneven p orbitals, which aren't counted, often outweigh it.", "The gradient at Au1 and Au2 is less sure than the known error says. Those of linear gold(I) were 11 to 38% too small, and those of square-planar gold(III) up to 1.9 mm/s off, most of all where the measured one is near zero.", "At La1, La2 and Rh, a coarser mesh of k-points may change the gradient by up to a quarter, or by 0.04 × 10²¹ V/m² where it is small."]}, "run_times": {"this_property": ["r²SCAN single point with electric field gradients (9 atoms, 1,920 k-points): 84 s on 16 vCPUs (Intel Xeon).", "r²SCAN single point with electric field gradients on a coarser k-mesh as a check (9 atoms, 980 k-points): 1.9 min on 4 vCPUs (Intel Xeon).", "r²SCAN single point (9 atoms, 480 k-points): 28 s on 16 vCPUs (Intel Xeon).", "Together these used 37 vCPU-minutes."]}}